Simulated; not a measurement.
{"formula": "RuIr5Ga4", "space_group": "P4/mmm", "property": "Bader charges", "method": {"name": "r²SCAN, with Bader's analysis of the density", "program": "our DFT code", "known_error": "In our tests on over 100 crystals, our DFT code's and VASP's mean charges of an element differed by 0.01 e in the median, and by about 0.3 e at most, in perchlorates, where our DFT code's match a calculation with all the electrons."}, "notes": ["Sites are numbered by element in the order of the structure's list, and are given only where an element's atoms differ by 0.05 e or more.", "A Bader charge is not an oxidation state: in a salt it's usually smaller, and in an alloy it also counts how the atoms share the space.", "Our own script averages the atoms' charges, and gives any maximum of the density on a bond between two like atoms of a non-metal or metalloid to those atoms.", "Electrons between the atoms, as in an electride, count as an atom's unless the density has a maximum there.", "The values leave out spin–orbit coupling."], "values": {"mean_charges_e": {"Ru": 0.34, "Ir": -0.74, "Ga": 0.84}, "charges_of_unlike_sites_e": {"Ir1": -0.87, "Ir2": -0.54, "Ir3": -0.88, "Ga1": 0.81, "Ga2": 0.87}, "mean_basin_volumes_Å3": {"Ru": 13.3, "Ir": 17.3, "Ga": 9.9}}, "structure": {"cell": {"a": 2.84, "c": 17.252}, "sites": [["Ru", "1a", 0, 0, 0], ["Ir", "1d", 0.5, 0.5, 0.5], ["Ir", "2h", 0.5, 0.5, 0.1048], ["Ir", "2h", 0.5, 0.5, 0.3044], ["Ga", "2g", 0, 0, 0.2063], ["Ga", "2g", 0, 0, 0.4022]], "relaxed_in": "r²SCAN", "starting_structure": "a calculated one from the Alexandria database"}, "ground_state": {"method": "r²SCAN", "program": "our DFT code", "energy_above_hull_meV_per_atom": 88, "magnetic_order": "none"}, "run_times": {"this_property": ["Our DFT code, r²SCAN single point with Bader charges (10 atoms, 576 k-points): 42 s on 4 vCPUs (Intel Xeon)."]}}